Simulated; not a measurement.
{"formula": "K2WO4", "space_group": "C2/m", "property": "Seebeck coefficient against doping and temperature", "of": {"carriers": "holes"}, "method": {"name": "Boltzmann equation at a constant relaxation time, on HSE06's bands with spin–orbit coupling, as our own script fitted them to its levels and r²SCAN's", "program": "The DFT code and BoltzTraP2 26.3.1", "known_error": "In our only tests with gaps over 1 eV in r²SCAN, on three oxides and TiCoSb, whose gaps reach 2.2 eV, it fell short of all 14 measured coefficients, typically by a third."}, "notes": ["BoltzTraP2 interpolated the bands from 123 k-points that symmetry leaves distinct, and misses further points near the edges by about 2 meV.", "Each mass is that of one parabolic band with as many holes and the same conductivity or Seebeck coefficient.", "The values without an axis are for grains of all orientations side by side. In so low a symmetry the axes are the conductivity's principal ones, which are found anew at each doping and temperature.", "While one sign of carrier conducts, the coefficient depends on how the relaxation time changes with energy, and not on its length. The second set of values has scattering in proportion to the density of states, which in doped crystals missed measurements by more, nearly always falling short, and sometimes had the wrong sign.", "Doping only moves the Fermi level in the static crystal's bands, which is crude at 10²¹ per cm³. Phonon drag and polarons are left out, and whether the crystal can be so doped or so heated isn't calculated.", "The remaining notes are on the crystal's structure and ground state.", "In a wide-gap oxide of Ti, V, Nb, Ta, Mo or W, the gap in r²SCAN is typically 0 to 15% below the measured edge of absorption, by our tests."], "caution": "Some of these results are doubtful; see the notes after them.", "structure": {"cell": {"a": 12.377, "b": 6.088, "c": 7.536, "beta": 115.78}, "sites": [["K", "4i", 0.0084, 0, 0.2337], ["K", "4i", 0.3448, 0, 0.2528], ["W", "4i", 0.3244, 0, 0.774], ["O", "4i", 0.1674, 0, 0.6158], ["O", "4i", 0.4125, 0, 0.6394], ["O", "8j", 0.1424, 0.2615, 0.0749]], "relaxed_in": "r²SCAN", "starting_structure": "a measured one from the Crystallography Open Database"}, "values": {"net_doping_per_cm3": [1e+18, 1e+19, 1e+20, 1e+21], "seebeck_coefficient_microvolt_per_K": {"300 K": [639, 441, 248, 87], "600 K": [734, 536, 339, 154], "900 K": [794, 596, 398, 206]}, "seebeck_coefficient_with_scattering_by_density_of_states_microvolt_per_K": {"300 K": [574, 376, 186, 22], "600 K": [670, 471, 274, 86], "900 K": [729, 531, 333, 139]}, "seebeck_coefficient_by_axis_microvolt_per_K": {"best conducting": {"300 K": [641, 443, 250, 87], "600 K": [733, 535, 338, 151], "900 K": [788, 590, 392, 199]}, "second": {"300 K": [638, 440, 246, 78], "600 K": [722, 523, 326, 136], "900 K": [775, 576, 379, 236]}, "third": {"300 K": [639, 441, 249, 99], "600 K": [753, 555, 358, 179], "900 K": [821, 623, 426, 184]}}, "conductivity_over_relaxation_time_1e18_per_ohm_m_s": {"300 K": [0.0075, 0.075, 0.72, 5.2], "600 K": [0.0043, 0.042, 0.41, 3.3], "900 K": [0.0026, 0.026, 0.25, 2.2]}, "conductivity_over_relaxation_time_by_axis_1e18_per_ohm_m_s": {"best conducting": {"300 K": [0.0093, 0.093, 0.9, 6.6], "600 K": [0.0053, 0.053, 0.51, 4.1], "900 K": [0.0032, 0.032, 0.31, 2.7]}, "second": {"300 K": [0.0078, 0.077, 0.75, 5.3], "600 K": [0.0042, 0.042, 0.4, 3.1], "900 K": [0.0023, 0.023, 0.23, 2.0]}, "third": {"300 K": [0.0054, 0.054, 0.52, 3.8], "600 K": [0.0033, 0.033, 0.32, 2.7], "900 K": [0.0022, 0.022, 0.22, 1.9]}}, "fermi_level_below_the_valence_band_top_eV": {"300 K": [-0.13, -0.07, -0.01, 0.09], "600 K": [-0.33, -0.21, -0.09, 0.04], "900 K": [-0.57, -0.39, -0.21, -0.02]}, "conductivity_mass_in_electron_masses": {"300 K": [3.8, 3.8, 3.9, 5.4], "600 K": [6.6, 6.6, 6.8, 8.6], "900 K": [11, 11, 11, 13]}, "seebeck_mass_in_electron_masses": {"300 K": [3.1, 3.1, 3.1, 3.0], "600 K": [3.2, 3.2, 3.2, 3.2], "900 K": [3.4, 3.4, 3.4, 3.4]}, "highest_power_factor_over_relaxation_time_1e10_W_per_m_K2_s": {"300 K": 5.4, "600 K": 8.1, "900 K": 9.3}, "doping_at_that_power_factor_per_cm3": {"300 K": 3e+20, "600 K": 7e+20, "900 K": 1e+21}, "seebeck_coefficient_at_that_power_factor_microvolt_per_K": {"300 K": 160, "600 K": 186, "900 K": 206}, "gap_of_these_bands_eV": 6.2}, "ground_state": {"method": "r²SCAN", "program": "dft", "energy_above_hull_meV_per_atom": 0, "magnetic_order": "none"}, "notes_on_the_results": {"notes": ["The bands are r²SCAN's, corrected by a fit to HSE06's own levels at 38 k-points. Near the edges the fit misses a point that is left out of it by about 4 meV, on average.", "The bands have a gap of 6.20 eV, against a gap of 5.25 eV in r²SCAN with spin–orbit coupling.", "Within 0.3 eV of their top, the valence bands have maxima at the zone-boundary point k = (1, 0, −0.5) (one valley) and at a point near k = (0.47, 0, −0.58) (2 valleys, 0.20 eV lower). Here k is in the reciprocal axes of the conventional cell. Valleys with a barrier of under 15 meV between them count as one.", "The highest power factor is sought among the dopings of 10¹⁷ to 10²¹ per cm³ that give the coefficient the carriers' own sign, and leave the Fermi level within 0.5 eV of the gap. At 900 K it is still rising at one of those limits."]}, "run_times": {"this_property": ["r²SCAN+SOC single point with band energies, 6 runs (14 atoms, 36 k-points): from 7 s (bands at 7 k-points) to 23 s (bands at 69 k-points) on 16 vCPUs (AMD EPYC), summing to 78 s.", "Gaussian-process model of a hybrid's correction to the bands, 3 runs: 1 to 3 s each on 4 vCPUs (AMD EPYC), summing to 6 s.", "HSE06+SOC single point with band energies, 2 runs (14 atoms, 16 k-points, light settings): 62 s (bands at 13 k-points) and 2.6 min (bands at 18 k-points) on 16 vCPUs.", "BoltzTraP2, band interpolation and Boltzmann transport (14 atoms, 16 bands, 123 irreducible k-points): 10 s on 4 vCPUs (AMD EPYC).", "BoltzTraP2, band interpolation and search for valleys (14 atoms, 16 bands, 123 irreducible k-points): 5 s on 4 vCPUs (AMD EPYC).", "Together these used 80 vCPU-minutes."]}}